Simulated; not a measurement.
{"formula": "Ba3InSb2O9", "space_group": "P-3m1", "property": "Mössbauer parameters", "of": {"nucleus": "121Sb"}, "method": {"name": "r²SCAN", "program": "dft", "known_error": "In our tests its isomer shifts missed 16 measured ones by 0.5 mm/s on average, and its quadrupole couplings missed 83 measured ones of various elements, three of them Sb's, by 10% in the median."}, "notes": ["The parameters are for atoms at rest. Velocities are for the γ ray of 37.13 keV. The coupling is eQVzz, for the ground level's tabulated quadrupole moment Q of −543 mb (Stone, IAEA, INDC(NDS)-0833, 2021).", "The isomer shift is against InSb, from the density at the nucleus by a straight line that is fitted to the measured shifts of 16 sites. In our tests that line put InSb itself at +0.47 mm/s, and not at zero. How well it ranks similar crystals hasn't been tested.", "Spin–orbit coupling is left out, which can move the gradients at and beside In and Sb. In our tests it moved some heavy elements' by next to nothing, and Bi's in Bi₂Se₃ by over half."], "caution": "The crystal's structure or ground state is in some doubt; see the notes after the results.", "values": {"sites": {"Sb": {"isomer_shift_mm_per_s": 2.78, "quadrupole_coupling_mm_per_s": 0.46, "Vzz_1e21_V_per_m2": -1.06, "asymmetry": 0, "Vzz_axis": "along c"}}}, "structure": {"cell": {"a": 5.911, "c": 7.238}, "sites": [["Ba", "1a", 0, 0, 0], ["Ba", "2d", "1/3", "2/3", 0.3352], ["In", "1b", 0, 0, 0.5], ["Sb", "2d", "1/3", "2/3", 0.8307], ["O", "3e", 0.5, 0, 0], ["O", "6i", 0.1718, 0.8282, 0.6745]], "relaxed_in": "r²SCAN", "starting_structure": "a calculated one from the Alexandria database"}, "ground_state": {"method": "r²SCAN", "program": "dft", "energy_above_hull_meV_per_atom": 33, "magnetic_order": "none"}, "notes_on_the_results": {"notes": ["By Löwdin's projections, Sb's valence shell holds 1.15 s and 1.77 p electrons, of which the p orbital along the axis of Vzz holds 0.60 electrons, and the two across it 0.59 each on average. These counts move charge from anions to cations, so they compare only between sites with like neighbours, and to about 0.03 electron. In our tests an imbalance of under 0.2 electron followed the gradient poorly. In a few test crystals an s electron was worth about −19 mm/s of shift, and a p electron +1.", "The remaining notes are on the crystal's structure and ground state.", "By the formula's charges, its Sb has a partly filled s shell, so in the real crystal those ions may split into two valences and open a gap. In our tests BaBiO₃, SrBiO₃ and BiO₂ were metals with one Bi site, but had gaps in lower forms with two."]}, "run_times": {"this_property": ["r²SCAN single point with electric field gradients, 2 runs (15 atoms): 7 s (525 k-points) and 13 s (972 k-points) on 16 vCPUs (AMD EPYC).", "r²SCAN single point (15 atoms, 525 k-points): 10 s on 16 vCPUs (AMD EPYC).", "Together these used 8.0 vCPU-minutes."]}}